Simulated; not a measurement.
{"formula": "Ca5Si7", "space_group": "P-62m", "property": "Bader charges", "method": {"name": "r²SCAN, with Bader's analysis of the density", "program": "our DFT code", "known_error": "In our tests on over 100 crystals, our DFT code's and VASP's mean charges of an element differed by 0.01 e in the median, and by about 0.3 e at most, in perchlorates, where our DFT code's match a calculation with all the electrons."}, "notes": ["Sites are numbered by element in the order of the structure's list, and are given only where an element's atoms differ by 0.05 e or more.", "A Bader charge is not an oxidation state: in a salt it's usually smaller, and in an alloy it also counts how the atoms share the space.", "Our own script averages the atoms' charges, and gives any maximum of the density on a bond between two like atoms of a non-metal or metalloid to those atoms.", "Electrons between the atoms, as in an electride, count as an atom's unless the density has a maximum there."], "values": {"mean_charges_e": {"Ca": 1.34, "Si": -0.96}, "charges_of_unlike_sites_e": {"Ca1": 1.38, "Ca2": 1.32, "Si1": -0.76, "Si2": -0.95, "Si3": -1.04}, "mean_basin_volumes_Å3": {"Ca": 14.8, "Si": 27.9}}, "structure": {"cell": {"a": 8.84, "c": 3.973}, "sites": [["Ca", "2c", "1/3", "2/3", 0], ["Ca", "3g", 0.2536, 0, 0.5], ["Si", "1a", 0, 0, 0], ["Si", "3f", 0.7312, 0, 0], ["Si", "3g", 0.5824, 0, 0.5]], "relaxed_in": "r²SCAN", "starting_structure": "a calculated one, made by putting other elements into a structure from the Materials Project or the Crystallography Open Database and relaxing it with the learned potential PET-OMat"}, "ground_state": {"method": "r²SCAN", "program": "our DFT code", "energy_above_hull_meV_per_atom": 27, "magnetic_order": "none"}, "run_times": {"this_property": ["Our DFT code, r²SCAN single point with Bader charges (12 atoms, 468 k-points): 29 s on 4 vCPUs (AMD EPYC)."]}}